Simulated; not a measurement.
{"formula": "Li3NiCoMnO6", "space_group": "C2", "property": "the electronic and static permittivities, Born charges and optical vibrations at Γ", "method": {"name": "the dielectric response, starting from the crystal as relaxed in HSE06+D3", "program": "our DFT code", "run_in": "HSE06+D3", "as_run": ["Our DFT code calculated the response to a field and the vibrations at Γ by perturbation theory in HSE06+D3, for the relaxed crystal, in its magnetic order. The force constants come from a coarser k-mesh than usual, on which soft polar vibrations come out too soft."], "by_quantity": ["birefringence: HSE06+D3, of the electrons alone, at long wavelengths; in size", "refractive index: HSE06+D3, of the electrons alone, at long wavelengths"], "in_general": "Perturbation theory gives the electronic permittivity and, except in most magnets, the Born charges. Where it can't take the ground state's functional, another stands in. Harmonic vibrations give the ions' part. Against measurements, r²SCAN's electronic permittivity was typically 5% off (HSE06's 2%), at worst 31% high or 66% low, and the top frequency 3%. Across 120 crystals, r²SCAN's static permittivity was typically 4% off below 20, and 21% above. Our DFT code gives the electrons' response and force constants. A repeat uses VASP. Our own scripts take slopes where runs give only forces or Berry phases, impose symmetry and sum rules, find the modes, and apply Gonze and Lee's formulas.", "caveats": ["The real crystal has Ni, Co and Mn mixed on one site. This is an ordered model of it."]}, "notes": ["Our DFT code calculated the response to a field and the vibrations at Γ by perturbation theory in HSE06+D3, for the relaxed crystal, in its magnetic order. The force constants come from a coarser k-mesh than usual, on which soft polar vibrations come out too soft."], "values": {"electronic_permittivity": 4.79, "static_permittivity": 14.2, "refractive_index": 2.189, "birefringence": 0.441, "lowest_optical_vibration_at_Γ_in_cm⁻¹": 197, "highest_vibration_at_Γ_without_the_longitudinal_shift_in_cm⁻¹": 649, "highest_vibration_at_Γ_with_the_longitudinal_shift_in_cm⁻¹": 734}, "structure": {"cell": {"a": 4.901, "b": 8.467, "c": 4.93, "beta": 109.49}, "sites": [["Li", "2a", 0, 0, 0], ["Li", "2a", 0, 0.3315, 0], ["Li", "2a", 0, 0.6693, 0], ["Ni", "2b", 0, 0.1664, 0.5], ["Co", "2b", 0, 0.8329, 0.5], ["Mn", "2b", 0, 0.4992, 0.5], ["O", "4c", 0.2224, 0.6646, 0.7279], ["O", "4c", 0.2458, 0.4902, 0.2759], ["O", "4c", 0.2509, 0.3439, 0.7259]], "relaxed_in": "HSE06+D3", "starting_structure": "a calculated one from the Materials Project"}, "notes_on_the_results": {"notes": ["Electronic permittivity ε∞, with the ions held: 5.38 along b, and from 3.57 to 5.43 in the plane of a and c, with a mean of 4.79. Well below the gap and above the vibrations, the mean gives a refractive index of 2.189, and the birefringence is 0.441.", "Born charges in e, as means over directions, with their range over an element's sites: Li +1.29, Ni +1.84, Co +2.30, Mn +3.96, O −2.02 to −1.98.", "Static permittivity, with the ions free and the cell held: 15.4 along b, and from 10.3 to 17.0 in the plane of a and c, with a mean of 14.2. Of the 9.45 that the ions add to the mean, 1.74 comes from the vibration at 229 cm⁻¹ (kinetic energy 86% Li), 1.32 from that at 250 cm⁻¹ (92% Li) and 0.91 from that at 520 cm⁻¹ (67% O and 20% Co). The lowest vibration that adds 0.1 or more is at 197 cm⁻¹ (61% Ni and 13% O), and adds 0.51. The polar vibrations' mean frequency, weighted by what each adds and taken over inverse squares, is 309 cm⁻¹.", "Optical vibrations at Γ, without the longitudinal shift, run from 197 to 649 cm⁻¹, and number 33. The lowest one's kinetic energy is 61% Ni and 13% O, and the highest one's 100% O. With the field that a long polar wave brings, the highest frequency in any direction is 734 cm⁻¹, and that vibration's kinetic energy is 64% O and 17% Mn."]}, "run_times": {"this_calculation": ["Our DFT code, HSE06+D3 DFPT Γ-point phonons with their ground state (24 atoms, 18 k-points, spin-polarised): 6.1 h on 16 vCPUs (Intel Xeon).", "Our DFT code, HSE06 single point (24 atoms, 24 k-points, spin-polarised): 50 s on 16 vCPUs (AMD EPYC).", "Our DFT code, HSE06 DFPT permittivity and Born charges with their ground state (24 atoms, 24 k-points, spin-polarised): 16 min on 16 vCPUs (AMD EPYC).", "Together these used 101 vCPU-hours."]}}